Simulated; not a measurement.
{"subject": "A step of wet etching: the Si–H bond of SiH₂(CH₃)–H, attacked in water by HF, with 3 further water molecules", "context": "The cluster is a free molecule that stands for one site of hydrogen-rich SiC or SiCO, with no lattice to hold it. The etchant is met in dilute HF. Clusters and etchants are crossed systematically, so this needn't be a workable etch, and one step's rate isn't a film's etch rate.", "cluster_smiles": "C[SiH2:1][H:2]", "etchant_smiles": "[FH:3]", "numbered_atoms": "1 is the centre, 2 leaves it, and 3 or an atom like it attacks. Protons on N, O, S and halogens are free to move, so the names are of the starting forms.", "total_charge": 0, "method": {"search": "A learned potential (OrbMol-v2), with a correction for the solvent that we fitted to DFT, searched at random for the complexes, intermediates and saddles, with protons passing directly or by way of the other molecules. It kept only paths on which the named etchant breaks the named bond, though a water may bind the centre too, and which leave the cluster's other bonds whole. So an attack by another of the molecules, on another bond or on a capping group may be faster. Most of that search ran on a quicker network that we taught to copy the potential, which then refined the lowest. All structures are closed shells, so no path by way of radicals, or of the solid's own electrons and holes, was searched.", "structures_and_vibrations": "B3LYP-D4 in PySCF, in a C-PCM continuum of water with SMD's radii (but at least 2 Å for metals), then converged the lowest candidates, followed each saddle downhill to both its ends by relaxations in short steps, and gave the vibrations, by differences of its forces. Its basis is def2-SVP on H to F, and def2-TZVP on heavier atoms without the main groups' f functions, with diffuse functions on N, chalcogens and halogens. Every structure, vibration and energy here is from DFT or beyond. ", "energies": "Final energies are single points by PySCF, in the def2-TZVPD basis with density fitting, in SMD's continuum of water at 25 °C, with SMD18's radii for Br and I and at least 2 Å for each metal. Elements past Kr have def2's scalar-relativistic core potentials, and there is no other relativity, no spin–orbit coupling and no counterpoise correction. The second continuum is C-PCM, with 1.2 times the van der Waals radii (1.32 Å for H, and at least 2.4 Å for metals) and no surface tensions. The values in a vacuum are on the same structures. There most ions with two or more negative charges don't bind their last electrons, which only the basis holds in. CCSD(T) is a composite estimate of its basis limit in a vacuum, with ωB97M-V's solvation energy added: Hartree–Fock in quadruple zeta, MP2's correlation extrapolated from triple and quadruple zeta (both by PySCF), and Psi4's DLPNO-CCSD(T) less its local MP2 in triple zeta, with its normal cut-offs, but for a tight one on pairs and looser ones on triples. The bases are jun-cc-pV(n+d)Z for H, B to F and Al to Cl, cc-pwCVnZ for the d block, and aug-cc-pwCVnZ less its highest diffuse shell for the heavier p block, with core potentials from Cu on. The d block's outer cores and the heavier p block's d shells are correlated, and other cores are frozen. On 14 small reactions of ours, the local approximation was 0.014 eV (0.6% of their mean size) from canonical CCSD(T) on average, and at most 0.04 eV (3%), and bound every complex a little too weakly.", "charges_and_bond_orders": "Charges, Wiberg's bond orders (both in intrinsic atomic orbitals) and frontier levels are ωB97M-V's in SMD. Atoms are numbered by their lines in that point's own structure, and angles are in degrees.", "free_energies": "A free energy adds to each method's energy the zero-point and thermal terms of a rigid rotor and harmonic oscillator, with Grimme's free-rotor entropy for soft modes, at 1 mol/L. Each state is the lowest arrangement that was found for it, with no symmetry number or entropy of conformers, so values are for one bond. Changes of conformer and of hydrogen bonds, the moves of protons away from an intermediate's centre or within the reactants' and products' complexes, and a metal's uptake of water are all taken to be fast.", "barriers_and_rates": "The barrier is the largest rise in free energy along the path, from the separate reactants, their complex, or any intermediate that is reached before that rise's top. B3LYP-D4, with estimated thermal terms, judges which minima off the path are so reached. But where such a minimum seemed deep enough to raise the barrier, and its way in lay within about 30 kJ/mol of that top, ωB97M-V at 25 °C settles it for all methods. Every method's barrier is along the path that is lowest by ωB97M-V, which needn't be its own lowest. Rates are Eyring's, with no tunnelling or recrossing. The continuum is that of pure water at 25 °C at every temperature, which is a rough stand-in for a hot or concentrated bath, and its own entropy is counted in the energy. Bringing molecules together costs a gas's entropy here, so a barrier from the separate reactants probably grows too fast with temperature, by roughly 15 kJ/mol in 100 K, and these rates give no reliable activation energy."}, "known_errors": "These calculations missed their check against measurements, in every method. On 31 measured rates of molecules in water, ωB97M-V's barriers are 13 kJ/mol (17%) off on average, which is over a hundredfold in rate. It orders 49 of 53 clearly different pairs of molecules' rates rightly, but its differences are about as far off as the measured ones are large. Against 19 etch rates of Si, Ge and their compounds, each taken as one site's barrier, it's 27 kJ/mol (30%) off, and orders only 16 of 21 clear pairs rightly, so it doesn't predict selectivities. Its 22 activation energies are 30 kJ/mol (51%) too low on average. No molecule tested an oxidation, fluoride's attack on Si, or any bond of Si or Ge but Si–O, and nothing tested HfO₂, ZrO₂, a low-k film or any III–V compound but AlN. For Si–Si and Si–H bonds, ωB97M-V's barriers are 4 kJ/mol (5%) off on average against five etch rates of silicon, in baths with no oxidant. In our own tests, three new searches in place of the one, with an earlier and less thorough way of following them up, moved 102 barriers by 4 kJ/mol (6%) on average, 13 of them by over 10, and by at most 26. Converging and vibrating the structures again in a triple-zeta basis on every atom moved 21 smaller cases' barriers by 1.2 kJ/mol (1.4%) on average, and by at most 4. The forces leave out the grid's response. Adding it, on a finer grid, moved 34 structures' free energies by 0.3 kJ/mol on average (0.4% of a typical barrier), and by at most 3.", "separate_reactants": {"about": "The zero of every level is the cluster alone at 1 mol/L, and the etchant together with its waters at 1 mol/L, each in the continuum.", "cluster": {"centre": "Si2", "centre's_charge": 0.82, "centre's_neighbours": [{"atoms": "Si2–H6", "group": "H, which leaves", "length_ang": 1.488, "bond_order": 0.95, "charge": -0.17}, {"atoms": "Si2–C1", "group": "CH₃", "length_ang": 1.869, "bond_order": 0.91, "charge": -0.89, "angle_from_the_leaving_atom": 111}, {"atoms": "Si2–H7", "group": "H", "length_ang": 1.488, "bond_order": 0.95, "charge": -0.17, "angle_from_the_leaving_atom": 108}, {"atoms": "Si2–H8", "group": "H", "length_ang": 1.488, "bond_order": 0.95, "charge": -0.17, "angle_from_the_leaving_atom": 108}], "highest_filled_eV": -11.282, "lowest_empty_eV": 1.34}, "etchant_with_its_waters": {"molecules": "HF + 3 H₂O", "highest_filled_eV": -11.694}}, "mechanism": "direct: no adduct of the new group was found to lie on the path", "lowest_path_found": [{"point": "the reactants' complex", "molecules": "SiCH₆ + HF + 3 H₂O", "free_energy_at_25_C_kJ_per_mol": {"ωB97M-V": 25.5, "PBE0-D3(BJ)": 24.5, "r²SCAN-D4": 24.7, "LC-ωPBE-D3(BJ)": 25.4, "CCSD(T)": 27.0, "ωB97M-V in C-PCM": 29.6}, "energy_without_thermal_terms_by_ωB97M-V_kJ_per_mol": -12.2, "centre": "Si2", "centre's_charge": 0.81, "centre's_neighbours": [{"atoms": "Si2–H3", "group": "H, which leaves", "length_ang": 1.488, "bond_order": 0.94, "charge": -0.16}, {"atoms": "Si2–C1", "group": "CH₃", "length_ang": 1.868, "bond_order": 0.91, "charge": -0.88, "angle_from_the_leaving_atom": 111}, {"atoms": "Si2–H11", "group": "H", "length_ang": 1.488, "bond_order": 0.94, "charge": -0.17, "angle_from_the_leaving_atom": 107}, {"atoms": "Si2–H12", "group": "H", "length_ang": 1.487, "bond_order": 0.95, "charge": -0.16, "angle_from_the_leaving_atom": 108}]}, {"point": "saddle 1", "what": "Between the two ends of its descents, Si2–F4 forms, Si2–H3 breaks, H13 moves from F4 to O5, H16 moves from O6 to H3, H18 moves from O7 to O6 and H19 moves from O5 to O7.", "unstable_mode_per_cm": "244i", "that_mode_mostly_changes": ["O7–H18", "O6–H18"], "free_energy_at_25_C_kJ_per_mol": {"ωB97M-V": 97.6, "PBE0-D3(BJ)": 93.6, "r²SCAN-D4": 85.8, "LC-ωPBE-D3(BJ)": 97.9, "CCSD(T)": 110.2, "ωB97M-V in C-PCM": 106.3}, "energy_without_thermal_terms_by_ωB97M-V_kJ_per_mol": 53.0, "centre": "Si2", "centre's_charge": 0.96, "centre's_neighbours": [{"atoms": "Si2–H3", "group": "H, which leaves", "length_ang": 1.622, "bond_order": 0.64, "charge": -0.32}, {"atoms": "Si2–C1", "group": "CH₃", "length_ang": 1.882, "bond_order": 0.86, "charge": -0.88, "angle_from_the_leaving_atom": 93}, {"atoms": "Si2–F4", "group": "F", "length_ang": 1.855, "bond_order": 0.33, "charge": -0.68, "hydrogen_bonds_accepted": 1, "angle_from_the_leaving_atom": 172}, {"atoms": "Si2–H11", "group": "H", "length_ang": 1.493, "bond_order": 0.9, "charge": -0.21, "angle_from_the_leaving_atom": 90}, {"atoms": "Si2–H12", "group": "H", "length_ang": 1.494, "bond_order": 0.9, "charge": -0.21, "angle_from_the_leaving_atom": 89}], "other_changing_bonds": [{"atoms": "H3–H16", "length_ang": 1.368, "bond_order": 0.12}, {"atoms": "O5–H19", "length_ang": 1.653, "bond_order": 0.14}, {"atoms": "O6–H16", "length_ang": 1.028, "bond_order": 0.68}, {"atoms": "O6–H18", "length_ang": 1.141, "bond_order": 0.49}, {"atoms": "O7–H18", "length_ang": 1.295, "bond_order": 0.35}], "other_imaginary_modes_counted_as_real_per_cm": ["19i"]}, {"point": "the products' complex", "molecules": "SiCH₅F + H₂ + 3 H₂O", "free_energy_at_25_C_kJ_per_mol": {"ωB97M-V": -57.6, "PBE0-D3(BJ)": -43.9, "r²SCAN-D4": -53.4, "LC-ωPBE-D3(BJ)": -51.2, "CCSD(T)": -60.9, "ωB97M-V in C-PCM": -55.5}, "energy_without_thermal_terms_by_ωB97M-V_kJ_per_mol": -68.9, "centre": "Si2", "centre's_charge": 1.28, "centre's_neighbours": [{"atoms": "Si2–H3", "group": "H₂, which leaves", "length_ang": 3.532, "bond_order": 0, "charge": -0.0}, {"atoms": "Si2–C1", "group": "CH₃", "length_ang": 1.846, "bond_order": 0.88, "charge": -0.92}, {"atoms": "Si2–F4", "group": "F", "length_ang": 1.648, "bond_order": 0.59, "charge": -0.58, "hydrogen_bonds_accepted": 1}, {"atoms": "Si2–H11", "group": "H", "length_ang": 1.48, "bond_order": 0.91, "charge": -0.18}, {"atoms": "Si2–H12", "group": "H", "length_ang": 1.48, "bond_order": 0.91, "charge": -0.18}]}], "barrier": {"at_25_C_kJ_per_mol": {"ωB97M-V": 97.6, "PBE0-D3(BJ)": 93.6, "r²SCAN-D4": 85.8, "LC-ωPBE-D3(BJ)": 97.9, "CCSD(T)": 110.2, "ωB97M-V in C-PCM": 106.3}, "range_over_the_methods_kJ_per_mol": 24.4, "that_range_as_percent_of_ωB97M-V's_barrier": 25, "by_ωB97M-V_it_runs": "from the separate reactants to saddle 1", "its_parts_by_ωB97M-V_kJ_per_mol": {"energy_in_a_vacuum": 101.6, "the_continuum": -48.5, "zero_point_energy": 0.9, "thermal_enthalpy": -1.5, "minus_T_times_entropy": 45.2}, "the_same_rise_by_the_structures'_B3LYP-D4_kJ_per_mol": 111.2}, "rates": [{"celsius": 25, "barrier_by_ωB97M-V_kJ_per_mol": 97.6, "log10_of_the_rate_per_second_with_1_mol_per_L_of_etchant": {"ωB97M-V": -4.3, "PBE0-D3(BJ)": -3.6, "r²SCAN-D4": -2.2, "LC-ωPBE-D3(BJ)": -4.4, "CCSD(T)": -6.5, "ωB97M-V in C-PCM": -5.8}, "log10_of_the_dilute_rate_constant_from_the_separate_reactants_by_ωB97M-V_L_per_mol_s": -4.3}, {"celsius": 80, "barrier_by_ωB97M-V_kJ_per_mol": 106.5, "log10_of_the_rate_per_second_with_1_mol_per_L_of_etchant": {"ωB97M-V": -2.9, "PBE0-D3(BJ)": -2.3, "r²SCAN-D4": -1.1, "LC-ωPBE-D3(BJ)": -2.9, "CCSD(T)": -4.7, "ωB97M-V in C-PCM": -4.2}}], "net_reaction": {"about": "That bond's reaction with the neutral reagent, between separate molecules in the continuum with no explicit water, each at 1 mol/L but for water, which is pure. Against eight measured equilibria, ωB97M-V's net reactions are 28 kJ/mol (109%) too favourable for the four in which HF replaces a borate's OH, and 6 (47%) off on average for the rest. Against the NBS tables (Wagman et al., J. Phys. Chem. Ref. Data 11, Suppl. 2, 1982), ωB97M-V in SMD hydrates a lone HF 14 kJ/mol (43%) too weakly, and a water 4 kJ/mol (16%) too strongly, which by itself makes the side with HF too high.", "smiles": "C[SiH3] + F >> C[SiH2]F + [H][H]", "free_energy_at_25_C_kJ_per_mol": {"ωB97M-V": -102.1, "PBE0-D3(BJ)": -92.7, "r²SCAN-D4": -107.4, "LC-ωPBE-D3(BJ)": -97.0, "CCSD(T)": -100.7, "ωB97M-V in C-PCM": -106.3}, "energy_without_thermal_terms_by_ωB97M-V_kJ_per_mol": -98.1}, "other_saddles_or_held_points": {"about": "These are the structures' own B3LYP-D4 energies, with no thermal terms, above the reactants' complex. None is on the paths above.", "list": [{"between": ["the reactants' complex", "an adduct"], "is_a_saddle": true, "energy_kJ_per_mol": 75.5, "changing_bonds_ang": ["Si–F 1.86", "O–H 1.65", "O–H 1.15", "O–H 1.28"]}, {"between": ["the products' complex", "an adduct"], "is_a_saddle": true, "energy_kJ_per_mol": 82.1, "changing_bonds_ang": ["Si–H 1.62", "H–H 1.33", "O–H 1.03", "O–H 1.20", "O–H 1.22"]}]}, "starts_in_the_search": 8794, "series": ["Si–H, with H or CH₃ on the centre, in which what changes is the number of CH₃ groups on the centre", "SiH₂(CH₃)–H with each etchant"], "structures_ang": {"the separate cluster": ["C 0.059 -0.837 -0.526", "Si -0.052 0.743 0.467", "H -0.906 -1.060 -1.009", "H 0.827 -0.749 -1.311", "H 0.325 -1.686 0.125", "H -0.410 1.898 -0.400", "H 1.245 1.055 1.125", "H -1.087 0.636 1.531"], "the reactants' complex": ["C 1.081 -1.319 -0.822", "Si 1.173 -1.991 0.919", "H 2.364 -2.867 1.091", "F -2.132 0.701 -1.638", "O -0.029 1.807 1.319", "O 0.183 2.269 -1.390", "O -2.039 0.150 0.716", "H 1.955 -0.685 -1.041", "H 1.058 -2.143 -1.554", "H 0.172 -0.713 -0.955", "H 1.278 -0.892 1.917", "H -0.033 -2.795 1.251", "H -2.136 0.454 -0.646", "H 0.740 1.316 1.648", "H 0.175 2.009 0.373", "H 0.939 1.821 -1.800", "H -0.593 1.725 -1.636", "H -2.844 0.410 1.191", "H -1.310 0.745 1.058"], "saddle 1": ["C 0.330 -0.245 3.005", "Si 0.081 -0.146 1.142", "H 1.288 0.920 0.954", "F -1.320 -1.363 1.110", "O -1.639 -1.544 -1.543", "O 1.669 1.311 -1.379", "O -0.054 0.235 -2.722", "H -0.395 -0.909 3.499", "H 0.245 0.760 3.449", "H 1.346 -0.612 3.228", "H -0.877 0.849 0.575", "H 0.800 -1.094 0.238", "H -1.609 -1.524 -0.554", "H -2.567 -1.388 -1.775", "H -0.638 0.911 -3.104", "H 1.526 1.167 -0.371", "H 1.630 2.273 -1.528", "H 0.839 0.813 -1.984", "H -0.655 -0.414 -2.241"], "the products' complex": ["C -1.101 0.489 -1.172", "Si -1.813 0.609 0.527", "H -1.700 -2.876 -0.036", "F -0.874 -0.275 1.552", "O 2.777 0.280 -0.417", "O 1.308 -1.829 0.571", "O 1.527 2.504 0.661", "H -0.076 0.889 -1.195", "H -1.086 -0.556 -1.519", "H -1.720 1.079 -1.870", "H -3.168 0.026 0.637", "H -1.800 1.985 1.073", "H 2.272 -0.505 -0.093", "H 1.954 1.720 0.239", "H 0.893 2.820 0.001", "H 2.707 0.242 -1.383", "H 1.777 -2.324 1.261", "H -2.442 -2.876 0.131", "H 0.564 -1.401 1.032"]}, "run_times": ["search by a learned potential (OrbMol-v2) plus a model of solvation, 2 runs (11 to 19 atoms): 238 to 1,155 s each on 16 vCPUs (AMD EPYC).", "convergence of saddles, with the descents to their ends, by B3LYP-D4 in C-PCM water, in PySCF, 3 runs (19 atoms): 317 to 512 s each on 4 vCPUs (AMD EPYC).", "relaxation of the lowest candidates by B3LYP-D4 in C-PCM water, in PySCF, 7 runs (2 to 19 atoms): 12 to 255 s each on 4 vCPUs (AMD EPYC, Intel Xeon).", "vibrations by B3LYP-D4 in C-PCM water, in PySCF, 3 runs (19 atoms): 143 to 178 s each on 16 vCPUs (AMD EPYC, Intel Xeon).", "def2-TZVPD single points in PySCF, in four functionals in SMD water, and in ωB97M-V also in C-PCM and a vacuum, 10 runs (2 to 19 atoms): 5 to 359 s each on 4 vCPUs (AMD EPYC, Intel Xeon).", "search by a learned potential (OrbMol-v2) plus a model of solvation, 4 runs (2 to 8 atoms): 11 to 22 s each on 4 vCPUs (AMD EPYC, Intel Xeon).", "vibrations by B3LYP-D4 in C-PCM water, in PySCF, 5 runs (2 to 11 atoms): 4 to 113 s each on 4 vCPUs (AMD EPYC, Intel Xeon)."]}